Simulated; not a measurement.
{"formula": "PdAuBi4", "space_group": "P2_1/c", "property": "relaxed structure and formation energy", "method": {"name": "r²SCAN+rVV10", "program": "dft"}, "notes": ["A learned potential took the relaxation's first steps, and DFT finished it. No distortion of lower symmetry was looked for, except any that an order of spins or orbitals brings, so the crystal may be unstable against one.", "The hull is built from a list of measured and predicted phases of these elements, in the same method. Most of those were relaxed by a learned potential and then loosely by DFT, which in a few left the potential's cell as it was.", "In our tests the cohesive energies of 22 transition metals missed by 0.4 eV per atom on average, and a compound carries its elements' errors in proportion.", "Without spin–orbit coupling, which lowers free atoms of Tl, Pb, Bi and Po, the cohesive energy is too high.", "The states at the Fermi level are averaged over about 0.1 eV.", "A label such as Bi1 counts that element's sites, in the structure's order.", "The formation energy is relative to fcc Pd (ferromagnetic in r²SCAN+rVV10, unlike the real metal; the moments lower that metal by about 10 meV per Pd atom), fcc Au and rhombohedral Bi.", "Our list of phases has no other structure of this formula, so none was compared."], "values": {"formation_energy_eV_per_atom": -0.101, "energy_above_hull_meV_per_atom": 18, "cohesive_energy_eV_per_atom": 3.18, "band_gap_eV": 0.0, "states_at_fermi_level_per_eV_per_atom": 0.52, "unenhanced_sommerfeld_coefficient_mJ_per_K2_per_mol_of_atoms": 1.22, "density_g_per_cm3": 11.86, "volume_Å3_per_atom": 26.59, "magnetic_order": "none", "formation_energy_with_spin_orbit_eV_per_atom": -0.078, "band_gap_with_spin_orbit_eV": 0.0, "states_at_fermi_level_with_spin_orbit_per_eV_per_atom": 0.47, "dimensions_of_bonding": 3, "is_polar": false, "nearest_neighbours_Å": {"Pd–Bi": 2.76, "Au–Bi": 2.85}, "neighbours": {"Pd": "6 Bi (2 at 2.76 and 4 at 2.79 Å) [octahedron, angles 84 to 96°]", "Au": "6 Bi (2 at 2.85, 2 at 2.86 and 2 at 2.89 Å) [octahedron, angles 84 to 96°]", "Bi1": "2 Pd at 2.79 Å, 1 Au at 2.89 Å and 1 Bi at 3.06 Å", "Bi2": "1 Pd at 2.76 Å, 2 Au at 2.85 and 2.86 Å and 1 Bi at 3.05 Å"}, "lowest_mixture_of_other_formulas": [{"formula": "PdAuBi2", "space_group": "P-3m1", "share_of_atoms": 0.667, "formation_energy_eV_per_atom": -0.178, "structure_is_from": "OQMD"}, {"formula": "Bi", "share_of_atoms": 0.333}], "energy_above_that_mixture_meV_per_atom": 18}, "structure": {"cell": {"a": 6.831, "b": 6.836, "c": 6.833, "beta": 89.96}, "sites": [["Pd", "2a", 0, 0, 0], ["Au", "2d", 0.5, 0, 0.5], ["Bi", "4e", 0.1209, 0.133, 0.6335], ["Bi", "4e", 0.3639, 0.6253, 0.6243]], "relaxed_in": "r²SCAN+rVV10", "before_relaxation": {"source": "a calculated one from the Alexandria database", "space_group": "P2_1/c", "cell": {"a": 6.932, "b": 6.928, "c": 6.928, "beta": 90.1}, "sites": [["Pd", "2a", 0, 0, 0], ["Au", "2d", 0.5, 0, 0.5], ["Bi", "4e", 0.1207, 0.1333, 0.6347], ["Bi", "4e", 0.3626, 0.6257, 0.6238]]}}, "notes_on_the_results": {"notes": ["The values with spin–orbit coupling rest on a further run, with no atom moved. All the others leave it out. In our tests on four compounds of Pb, formation energies lay 0.12 eV per atom below measured enthalpies on average without the coupling, and 0.03 below with it. The coupling's change in the states at the Fermi level is only rough, above all near a band's edge, since its tetrahedra aren't corrected for the bands' curvature.", "The relaxed crystal is itself among the listed phases, one from Alexandria.", "No lower state came from starting with parallel spins."], "on_the_method": {"known_error": "On compounds with a large volume per atom in our tests, it missed measured formation enthalpies by 0.06 eV per atom and volumes by 1.7% on average. Its competing phases and elements may have used any of our builds. Put on one zero, their energies agreed within 0.13 meV per atom in nine of ten, but about one magnetic run in fifty ended in another state."}}, "run_times": {"relaxation_and_ground_state": ["The learned potential PET-MAD, first guess at the structure, which DFT may not use (12 atoms): 11 s on 4 vCPUs (AMD EPYC).", "r²SCAN+rVV10 single point, 2 runs (12 atoms): 27 s (96 k-points, light settings) and 41 s (36 k-points, spin-polarised) on 4 vCPUs (Intel Xeon).", "r²SCAN+rVV10 single point, 3 runs (12 atoms): from 8 s (96 k-points, spin-polarised, light settings) to 15 s (250 k-points) on 16 vCPUs, summing to 32 s.", "r²SCAN+rVV10 relaxation (12 atoms, 128 k-points, 5 steps): 38 s on 16 vCPUs (Intel Xeon).", "r²SCAN+rVV10 single point with band energies (12 atoms, 128 k-points, bands at 209 k-points): 23 s on 16 vCPUs (AMD EPYC).", "r²SCAN+rVV10 single point with density of states (12 atoms, 54 k-points, 432-point k-mesh for the density of states): 8 s on 16 vCPUs (AMD EPYC).", "r²SCAN+rVV10+SOC single point with density of states (12 atoms, 54 k-points, 432-point k-mesh for the density of states): 94 s on 16 vCPUs (Intel Xeon).", "Together these used 57 vCPU-minutes."]}}